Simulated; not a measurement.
{"formula": "Ti3PtC", "space_group": "R-3c", "property": "plasma frequency and Fermi velocity", "method": {"name": "r²SCAN", "program": "The DFT code and BoltzTraP2 26.3.1", "known_error": "In our tests on 28 metals, its plasma frequencies missed the measured ones by 13% in the median and were mostly too high, most of all in the magnets Fe and FeSn, at 1.7 and 2.6 times the measured."}, "notes": ["BoltzTraP2 interpolated the bands from 417 irreducible k-points. The sums over the Fermi surface are at 300 K, without spin–orbit coupling. The plasma frequency is Drude's, unscreened. All electrons are taken to have one mean free path λ, which isn't calculated. Correlations that make electrons heavier are left out."], "structure": {"cell": {"a": 5.87, "c": 14.238}, "sites": [["Ti", "18e", 0.433, 0, 0.25], ["Pt", "6a", 0, 0, 0.25], ["C", "6b", 0, 0, 0]], "relaxed_in": "r²SCAN", "starting_structure": "a calculated one from the Alexandria database"}, "values": {"plasma_frequency_eV": 2.67, "rms_fermi_velocity_1e5_m_per_s": 3.6, "resistivity_times_mean_free_path_1e-16_ohm_m2": 25.2, "lowest_plasma_frequency_eV": 2.39, "highest_plasma_frequency_eV": 2.81, "resistivity_times_mean_free_path_along_best_axis_1e-16_ohm_m2": 23.3, "resistivity_times_mean_free_path_along_worst_axis_1e-16_ohm_m2": 30.2}, "ground_state": {"method": "r²SCAN", "program": "dft", "energy_above_hull_meV_per_atom": 0, "magnetic_order": "none"}, "notes_on_the_results": {"notes": ["The plasma frequency is 2.81 eV in the ab plane and 2.39 along c, with a root mean square of 2.67. On their own k-mesh, these sums have 0.30 states per eV and atom at the Fermi level.", "The resistivity times λ is 23.3 × 10⁻¹⁶ Ω m² in the ab plane and 30.2 along c, with a harmonic mean of 25.2."]}, "run_times": {"this_property": ["r²SCAN single point with band energies (10 atoms, 7×7×7 k-mesh, bands at 65 k-points): 16 s on 4 vCPUs (AMD EPYC).", "r²SCAN single point with band energies, 4 runs (10 atoms, 7×7×7 k-mesh): from 8 s (bands at 146 k-points) to 15 s (bands at 320 k-points) on 16 vCPUs (AMD EPYC), summing to 48 s.", "BoltzTraP2, band interpolation and Boltzmann transport, 3 runs (10 atoms, 7 bands): from 4 s (65 irreducible k-points) to 5 s (417 irreducible k-points) on 4 vCPUs (Intel Xeon), summing to 13 s.", "Together these used 15 vCPU-minutes."]}}